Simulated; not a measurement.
{"step": "Rh(hfac)(CO)2* + O* → Rh(CF3C(O)CC(CF3)O)(CO)2* + OH*", "abbreviations": {"hfac": "hexafluoroacetylacetonate, C5HO2F6"}, "face": "Rh(211)", "about": "Part of a network of reactions for the thermal atomic layer deposition of Rh on itself. The slab was cut from the crystal at rev-vdW-DF2's lattice (a = 3.811 Å), and is 8.4 Å thick, with its lowest 50% of atoms held. It has (111) terraces three atoms wide, between (100) steps. In rev-vdW-DF2's tests of this slab with Cl, CO and an adatom, a finer k-mesh than the energies' moved an energy of adsorption by up to 0.02 eV (1.3%), a wider cell (where the site was the same) by 0.006 eV (0.4%), and more held layers by 0.03 eV (1.7%), where the percentages are of those energies' mean size. The clean slab has no moment in rev-vdW-DF2, but r²SCAN+rVV10 has a magnetic state that is 2 meV an atom lower, which isn't used.", "method": "Plane-wave PAW DFT in our DFT code. rev-vdW-DF2 made the structures and vibrations, from starts that learned potentials proposed, and r²SCAN+rVV10, optB88-vdW and RPBE are single points on those structures. optB88-vdW is close kin to rev-vdW-DF2, so their agreement shows little, and RPBE has no dispersion, so it binds large fragments too weakly. A star marks what is adsorbed. Each fragment is alone in its cell on a clean face, where a film that grows is crowded and rough. Energies are electronic, with no zero-point energy unless they say so. The slab is Rh120, with its lowest 60 atoms held, in a cell of 1.78 nm² by 25 Å, with a dipole correction. Its k-mesh is 2×2 shifted for structures and 2×2 shifted for energies, which are extrapolated from a Gaussian smearing of 0.2 eV. Each energy had a search for lower electronic states. rev-vdW-DF2's also tested for a magnet, and the other methods have spin only where it found one. Wavenumbers are with the slab held still, so by the reduced mass the stretch of a bond to one of its atoms is too low, by up to about half where that atom is much the lighter. Reactants and products are each at their lowest found, and apart, from runs that aren't among those timed here. For a metal complex that any cycle doses, a whole silane, H2, O2, O3 and N2O, that is only among the forms in which it lands from the gas. Atoms count as bonded within 1.22 times the sum of their covalent radii plus 0.1 Å, and hollows of different stacking aren't told apart.", "search": "The learned potential PET-MAD began 18 scans and 40 guesses with the bonds half made, and refined the lowest, which it also tried at 24 other places. Another learned potential climbed from 32 copies of the lowest tops. DFT tried 5 of the lowest paths, and a lower one may exist. Moves between sites and conformers are taken to be faster than the step. One calculator jumped between all these structures, which is the likely cause of any warning on its trajectory's energy.", "known_errors": ["Against 15 barriers of small molecules on Ru, Rh, Ir and NiAl, derived from measurements (three are those of functionals that match molecular beams, one of them RPBE), the mean absolute error was 0.41 eV (46% of the mean size) in rev-vdW-DF2, 0.50 (55%) in r²SCAN+rVV10, 0.35 (39%) in optB88-vdW and 0.16 (18%) in RPBE. On average rev-vdW-DF2 put the 7 from the gas 0.56 eV (77%) too low, the 5 splittings on the surface 0.29 eV (31%) too low and the 3 recombinations 0.28 eV (22%) too high. In rev-vdW-DF2, 29 differences between them of over 0.2 eV (0.87 on average) were 58% off, and 86% had the right sign. So rev-vdW-DF2 missed our pass mark (0.2 eV and 25%, with differences under 50% off and 85% right in sign). RPBE met it. Trends between faces are barely tested. No measured case had a halogen, a precursor or a large ligand, or was on Mo or a silicide.", "In all 26 whole reactions that were checked against tabulated enthalpies (of metal halides, carbonyls and RuO₄), all four methods put the way from the gaseous precursor to the film too far uphill, by a mean 1.6 to 1.9 eV a molecule (47% to 57% of the mean size). Their spread doesn't show this error, and how it's shared among the steps is unknown.", "A random 162 steps were searched again on PET-MAD alone, about three times as hard and from another seed. In rev-vdW-DF2 its top was over 0.1 eV lower (about 14% of a typical barrier) in 24, and that much higher in 11. Only 10 of the lower ones were converged saddles that lead to the products, and those were at most 0.5 eV lower.", "As a test of the program alone, VASP made r²SCAN+rVV10 single points on the same structures for 1099 steps of smaller fragments without spin. Its barriers differed from our DFT code's by a mean 0.004 eV (0.6% of their mean size), and by at most 0.03."], "outcome": "The top is a saddle that was converged on DFT's forces, with a negative curvature along its mode. DFT relaxations from its two sides gave the structures before and after it. Those could stop at 0.05 eV/Å, so either may be a shelf and no true minimum.", "top_above_the_reactants_eV": {"rev-vdW-DF2": 2.14, "r²SCAN+rVV10": 2.07, "optB88-vdW": 2.3, "RPBE": 2.82, "range": "0.75 eV, 32% of their mean size (0.23 eV without RPBE)"}, "reaction_energy_eV": {"rev-vdW-DF2": -0.12, "r²SCAN+rVV10": -0.1, "optB88-vdW": -0.06, "RPBE": -0.28, "range": "0.22 eV, 157% of their mean size (0.06 eV without RPBE)", "signs": "agree"}, "rates": {"about": "By transition-state theory, at kT/h over the highest in free energy of the top and the two sides, with no tunnelling, diffusion or count of equivalent paths. Where two fragments meet, a constant is per site, and is to be multiplied by both coverages. The adsorbate's atoms vibrate harmonically on a rigid slab, with imaginary modes and those under 50 cm⁻¹ raised to that, which understates the entropy of what is loosely bound.", "°C": [200, 300, 400], "forward": {"rev-vdW-DF2_zero_point_change_to_the_top_eV": -0.15, "rev-vdW-DF2_prefactor_over_the_top_at_300_°C_per_s": "2.9e+11", "log10_rate_constant_per_s": {"rev-vdW-DF2": [-9.8, -6.1, -3.4], "r²SCAN+rVV10": [-9.1, -5.5, -2.9], "optB88-vdW": [-11.5, -7.5, -4.6], "RPBE": [-17.0, -12.0, -8.5], "range": [7.9, 6.5, 5.6], "range_without_RPBE": [2.4, 2.0, 1.7]}}, "backward": {"rev-vdW-DF2_zero_point_change_to_the_top_eV": -0.15, "rev-vdW-DF2_prefactor_over_the_top_at_300_°C_per_s": "2.6e+11", "log10_rate_constant_per_s": {"rev-vdW-DF2": [-11.1, -7.2, -4.4], "r²SCAN+rVV10": [-10.2, -6.4, -3.8], "optB88-vdW": [-12.1, -8.0, -5.1], "RPBE": [-20.0, -14.6, -10.7], "range": [9.8, 8.2, 6.9], "range_without_RPBE": [1.9, 1.6, 1.3]}}}, "in_rev-vdW-DF2": {"apart": {"Rh(hfac)(CO)2*": "Rh to 5 Rh; C to 1 Rh (×4); O to 1 Rh", "O*": "O to 2 Rh", "Rh(CF3C(O)CC(CF3)O)(CO)2*": "Rh to 5 Rh; C to 1 Rh (×2); O to 1 Rh; C to 2 Rh", "OH*": "O to 2 Rh"}, "along_the_path": {"before": {"eV_against_the_top_on_the_structures_mesh": -1.26, "parting_C8–H9_Å": 1.09, "forming_H9–O20_Å": 2.33, "bonded": "Rh to 5 Rh; C to 2 Rh (×2); C to 1 Rh (×2); O to 1 Rh; O to 2 Rh"}, "top": {"eV_against_the_top_on_the_structures_mesh": 0.0, "parting_C8–H9_Å": 1.52, "forming_H9–O20_Å": 1.12, "bonded": "Rh to 5 Rh; C to 2 Rh (×2); C to 1 Rh (×2); O to 1 Rh; O to 2 Rh"}, "after": {"eV_against_the_top_on_the_structures_mesh": -0.43, "parting_C8–H9_Å": 3.05, "forming_H9–O20_Å": 0.98, "bonded": "Rh to 5 Rh; C to 2 Rh (×2); C to 1 Rh (×2); O to 1 Rh; O to 2 Rh"}}, "at_the_top": {"bonds_to_the_slab_Å": {"Rh1–Rh(s)": [2.67, 2.74, 2.75, 2.78, 3.02], "C2–Rh(s)": [2.07, 2.09], "C4–Rh(s)": [2.01, 2.13], "C8–Rh(s)": [2.11], "C10–Rh(s)": [2.22], "O11–Rh(s)": [2.04], "O20–Rh(s)": [1.94, 2.09]}, "own_bonds_Å": {"Rh1–C2": 2.08, "C2–O3": 1.2, "Rh1–C4": 2.13, "C4–O5": 1.19, "Rh1–O6": 2.1, "O6–C7": 1.28, "C7–C8": 1.41, "C8–C10": 1.48, "Rh1–O11": 2.11, "C10–O11": 1.39, "C10–C12": 1.54, "C12–F13": 1.36, "C12–F14": 1.37, "C12–F15": 1.34, "C7–C16": 1.54, "C16–F17": 1.36, "C16–F18": 1.35, "C16–F19": 1.35}, "bader_charge_e": -1.71, "bader_charges_e": {"Rh1": 0.6, "C2": 0.7, "O3": -1.07, "C4": 0.74, "O5": -1.04, "O6": -1.04, "C7": 0.79, "C8": -0.25, "C10": 0.43, "O11": -0.94, "C12": 1.75, "F13": -0.61, "F14": -0.63, "F15": -0.63, "C16": 1.75, "F17": -0.64, "F18": -0.65, "F19": -0.61, "O20": -0.85}, "work_function_eV": {"clean": 5.14, "with_it": 5.84}, "d_band_centre_of_the_bonded_atoms_when_clean_eV": -1.74, "largest_move_of_a_slab_atom_Å": 0.24, "wavenumbers_cm-1": "890i 48 50 52 56 60 81 94 99 107 131 140 149 153 171 185 185 206 240 248 260 276 280 297 311 337 369 370 375 391 409 415 470 478 486 503 513 550 569 603 621 655 693 720 763 855 949 1003 1047 1069 1091 1111 1144 1189 1235 1304 1390 1522 1648 1763", "structure_Å": "Rh1 0.00 0.00 1.05; C2 0.25 -2.04 0.73; O3 0.80 -2.77 1.51; C4 -2.00 -0.42 1.66; O5 -2.39 -0.57 2.77; O6 -0.20 1.68 2.28; C7 0.60 2.66 2.07; C8 1.92 2.57 1.58; H9 3.13 3.45 1.87; C10 2.70 1.33 1.68; O11 2.09 0.15 1.27; C12 3.38 0.98 3.02; F13 2.45 0.55 3.90; F14 4.28 -0.04 2.85; F15 4.03 2.01 3.59; C16 0.06 4.00 2.61; F17 -1.26 4.17 2.34; F18 0.72 5.08 2.13; F19 0.20 4.00 3.95; O20 4.17 3.65 1.50; Rh(s) -0.08 1.24 -1.39; Rh(s) 0.49 -1.49 -1.25; Rh(s) 2.42 0.29 -0.74; Rh(s) -1.76 -1.91 0.15; Rh(s) -2.37 0.76 0.08; Rh(s) 1.79 2.98 -0.49; Rh(s) 4.19 2.01 0.19; Rh(s) 3.77 4.85 0.03"}}, "notes": ["Whatever has over nine atoms other than H is in a wider cell than the rest. Each energy is taken against its own cell's clean slab."], "run_times": ["a search for a fragment's poses with the learned potential PET-MAD (139 atoms): 3,197 s on 16 vCPUs (Intel Xeon).", "a search for a step's saddles with the learned potential PET-MAD (140 atoms): 1,154 s on 16 vCPUs (AMD EPYC).", "rev-vdW-DF2 search for a saddle and its ends in our DFT code, with the learned potential PET-MAD choosing the steps, 2 runs (140 atoms): 2,092 to 3,182 s each on 16 vCPUs (AMD EPYC, Intel Xeon).", "rev-vdW-DF2 relaxation of a slab in our DFT code (120 atoms): 124 s on 16 vCPUs (AMD EPYC).", "rev-vdW-DF2 single point on a slab in our DFT code, with a search for lower electronic states, 3 runs (120 to 140 atoms): 351 to 678 s each on 16 vCPUs (AMD EPYC, Intel Xeon).", "r²SCAN+rVV10 single point on a slab in our DFT code, with a search for lower electronic states, 2 runs (120 to 140 atoms): 285 to 295 s each on 16 vCPUs (AMD EPYC).", "optB88-vdW single point on a slab in our DFT code, with a search for lower electronic states, 2 runs (120 to 140 atoms): 85 to 90 s each on 16 vCPUs (AMD EPYC).", "RPBE single point on a slab in our DFT code, with a search for lower electronic states, 2 runs (120 to 140 atoms): 174 to 333 s each on 16 vCPUs (Intel Xeon).", "searches for saddles and their ends with a learned potential, and not DFT (140 atoms): 39 s on one shared H100.", "rev-vdW-DF2 force constants of an adsorbate by finite differences in our DFT code, 4 runs (140 atoms): 1,470 to 3,731 s each on 16 vCPUs (AMD EPYC, Intel Xeon)."]}